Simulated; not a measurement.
{"material": "Ni₂In on 4H-SiC(000-1)", "family": "contacts to silicon carbide", "design": {"semiconductor": "4H-SiC", "face": "(000-1)", "contact": "Ni2In"}, "name": "Ni₂In on 4H-SiC(000-1)", "semiconductor": "4H-SiC", "semiconductor_face": "(000-1)", "contact": "Ni2In", "contact_structure": "relaxed from COD 7063465", "contact_space_group": "P6_3/mmc", "spin": "none, so any magnetic order is left out", "terminating_element": null, "segregated_element": null, "method": "Periodic cells of alternating semiconductor and contact, each with two interfaces and its own orientation of the contact, which takes the strain. The learned potential PET-MAD chose each cell's endings and arrangement. Our DFT code then relaxed all but the semiconductor's middle in r²SCAN (PAW, 480 eV). A barrier joins r²SCAN's Fermi level to the bulk's HSE06 band edges through the electrostatic potential in that middle, with spin–orbit coupling in the valence edge. It is the named face's, and the interface energy is the mean of that face's and the opposite one's. The interface energy is against the bulk semiconductor and a bulk supercell of the strained contact that is free to distort, at the chemical potentials given, which are in the middle of any range that is left free, and against the pure element for any added atoms. That supercell has the area in which the cell was searched, and is at least 8 Å thick. The interface energy with no reservoir has each cell at the potentials that favour it least, of those that the two crystals allow. A relaxation has settled once its forces are under 0.12 eV/Å and the next step promises under 0.03 eV, or once they are under 0.35 eV/Å and two steps have gained under 0.03 eV.", "check_against_measurements": {"summary": "This method failed its comparison with measurements on such contacts. Against 8 published barriers of cleanly laid or reacted contacts on bare 6H-SiC, it was 0.39 eV off (root mean square), and 0.18 eV too high on average. Seven more, on oxygen-covered 3C-SiC, were 0.71 eV too low. Over all 15, the difference between two contacts was 0.51 eV off, which is worse than the 0.41 eV of predicting none, and had the right sign in only 12 of 23 pairs that differ by 0.2 eV or more. Most compounds, and interface energies, are unchecked. The calculated gaps are 0.11 to 0.14 eV under the measured ones in Hara's thesis (Kyoto University). So these values are this method's, and aren't known to be a real contact's.", "properties": {}}, "notes": ["with one cell, the barrier is that of the arrangement found, and another search could give a different one", "on this polar face the barrier is rough, as the potential's slope in the semiconductor's middle is followed in a straight line to the face", "every interface is clean and at 0 K; the search lets the outer 3 to 4 Å of each crystal mix, which for a reactive metal can take up most or all of the contact, as that may be only 11 Å thick", "the search is short and can miss the lowest arrangement, and the barriers have no image lowering or band bending", "the k-mesh is shifted to leave out the zone's centre, so states at a band's very edge aren't sampled; a negative barrier means that the Fermi level lies in the band, and its size is rough", "VASP supplied the band edges' small steps from the k-mesh to the true extrema, and the spin–orbit shift", "the search could add or remove outer atoms, so the element that meets the contact needn't be the one that usually ends this face"], "electron_barrier_eV": 1.55, "hole_barrier_eV": 1.59, "hse06_band_gap_eV": 3.14, "interface_energy_J_per_m2": 0.85, "interface_energy_with_no_reservoir_J_per_m2": 1.2, "values_are": "means over the cells", "cells_without_a_result": 0, "barrier_standard_error_eV": 0.27, "barrier_standard_error_is": "from the 0.27 eV by which such a contact's cells usually scatter", "chemical_potentials_against_the_elements_eV": {"Si": -0.36, "C": -0.36, "Ni": -0.01, "In": -0.02}, "cells": [{"contact_face": "(10-10)", "contact_strains_percent": [2.7, -3.8], "area_angstrom2": 65.5, "formula": "C72In18Ni41Si80", "electron_barrier_eV": 1.55, "hole_barrier_eV": 1.59, "interface_energy_J_per_m2": 0.85, "rough_electron_barrier_at_the_opposite_face_eV": 1.44, "k_mesh": [6, 2, 1], "largest_force_eV_per_angstrom": 0.113, "relaxation_settled": true, "thickest_mixed_layer_angstrom": 0.0, "contact_atoms": 59, "contact_atoms_over_3.6_angstrom_from_the_semiconductors": 35, "structure_from_the_learned_potential": {"lattice_angstrom": [[4.614, 2.664, 0.0], [-6.152, 10.655, 0.0], [3.757, -2.538, 36.923]], "species": ["Ni", "Ni", "Ni", "In", "In", "In", "In", "In", "In", "Ni", "Ni", "Ni", "Ni", "Ni", "Ni", "Ni", "Ni", "Ni", "Si", "Si", "Si", "Si", "Si", "Si", "Si", "Si", "C", "C", "C", "C", "C", "C", "C", "C", "Si", "Si", "Si", "Si", "Si", "Si", "Si", "Si", "C", "C", "C", "C", "C", "C", "C", "C", "Si", "Si", "Si", "Si", "Si", "Si", "Si", "Si", "C", "C", "C", "C", "C", "C", "C", "C", "Si", "Si", "Si", "Si", "Si", "Si", "Si", "Si", "C", "C", "C", "C", "C", "C", "C", "C", "Si", "Si", "Si", "Si", "Si", "Si", "Si", "Si", "C", "C", "C", "C", "C", "C", "C", "C", "Si", "Si", "Si", "Si", "Si", "Si", "Si", "Si", "C", "C", "C", "C", "C", "C", "C", "C", "Si", "Si", "Si", "Si", "Si", "Si", "Si", "Si", "C", "C", "C", "C", "C", "C", "C", "C", "Si", "Si", "Si", "Si", "Si", "Si", "Si", "Si", "C", "C", "C", "C", "C", "C", "C", "C", "Si", "Si", "Si", "Si", "Si", "Si", "Si", "Si", "C", "C", "C", "C", "C", "C", "C", "C", "Si", "Si", "Si", "Si", "Si", "Si", "Si", "Si", "Ni", "Ni", "Ni", "Ni", "Ni", "Ni", "Ni", "Ni", "Ni", "In", "In", "In", "In", "In", "In", "Ni", "Ni", "Ni", "Ni", "Ni", "Ni", "Ni", "Ni", "Ni", "Ni", "Ni", "In", "In", "In", "In", "In", "In", "Ni", "Ni", "Ni", "Ni", "Ni", "Ni", "Ni", "Ni", "Ni"], "cartesian_positions_angstrom": [[-0.185, 0.504, -14.623], [-4.321, 7.565, -14.631], [-1.734, 4.322, -14.691], [2.111, 1.863, -14.504], [-1.976, 8.879, -14.507], [0.582, 5.674, -14.361], [-5.106, 9.484, -13.229], [-3.056, 5.95, -13.202], [-0.992, 2.379, -13.192], [-2.791, 10.824, -12.804], [-0.772, 7.285, -12.581], [1.305, 3.691, -12.577], [-0.811, 4.868, -12.402], [-0.694, 9.674, -12.337], [3.419, 2.566, -12.337], [1.211, 1.182, -12.081], [-2.988, 8.454, -12.076], [1.53, 6.216, -11.908], [-3.029, 10.684, -10.55], [-1.474, 7.953, -10.442], [1.536, 2.743, -10.442], [-0.002, 10.641, -10.393], [4.598, 2.674, -10.393], [-0.029, 5.313, -10.361], [-3.054, 5.316, -10.344], [-1.541, 2.691, -10.344], [-3.055, 8.893, -9.847], [-4.593, 11.559, -9.847], [-1.523, 11.554, -9.779], [0.023, 8.869, -9.753], [3.076, 3.581, -9.752], [1.522, 6.21, -9.715], [-1.54, 6.211, -9.716], [-0.007, 3.556, -9.717], [-3.069, 8.884, -7.926], [-4.608, 11.549, -7.926], [-1.537, 11.546, -7.895], [0.003, 8.88, -7.859], [3.076, 3.557, -7.858], [-1.542, 6.218, -7.84], [-0.001, 3.55, -7.84], [1.535, 6.215, -7.829], [-4.606, 9.773, -7.293], [-1.542, 9.769, -7.272], [-3.078, 12.43, -7.272], [-3.08, 7.119, -7.255], [0.01, 1.768, -7.254], [-0.002, 7.106, -7.232], [1.537, 4.439, -7.232], [-1.542, 4.44, -7.226], [-3.076, 12.428, -5.366], [0.006, 1.77, -5.354], [-1.543, 9.77, -5.366], [-4.61, 9.772, -5.377], [-0.002, 7.109, -5.341], [-3.079, 7.114, -5.355], [1.54, 4.438, -5.341], [-1.539, 4.441, -5.337], [-1.534, 11.546, -4.735], [1.542, 0.886, -4.726], [-0.003, 8.886, -4.724], [-3.078, 8.886, -4.727], [1.535, 6.216, -4.714], [-1.542, 6.22, -4.719], [3.079, 3.548, -4.724], [0.0, 3.548, -4.719], [-1.538, 11.543, -2.832], [1.538, 0.888, -2.832], [0.0, 8.879, -2.832], [-3.076, 8.879, -2.832], [1.538, 6.215, -2.832], [-1.538, 6.215, -2.832], [3.076, 3.552, -2.832], [0.0, 3.552, -2.832], [0.0, 10.655, -2.209], [-3.076, 10.655, -2.209], [-3.076, 5.327, -2.209], [-1.538, 7.991, -2.209], [-1.538, 2.664, -2.209], [0.0, 5.327, -2.209], [0.0, 0.0, -2.209], [1.538, 2.664, -2.209], [0.0, 10.655, -0.315], [-3.076, 10.655, -0.315], [-3.076, 5.327, -0.315], [-1.538, 7.991, -0.315], [-1.538, 2.664, -0.315], [0.0, 5.327, -0.315], [0.0, 0.0, -0.315], [1.538, 2.664, -0.315], [-1.538, 11.543, 0.315], [1.538, 0.888, 0.315], [0.0, 8.879, 0.315], [-3.076, 8.879, 0.315], [1.538, 6.215, 0.315], [-1.538, 6.215, 0.315], [3.076, 3.552, 0.315], [0.0, 3.552, 0.315], [-1.538, 11.543, 2.203], [1.538, 0.888, 2.203], [0.0, 8.879, 2.203], [-3.076, 8.879, 2.203], [1.538, 6.215, 2.203], [-1.538, 6.215, 2.203], [3.076, 3.552, 2.203], [0.0, 3.552, 2.203], [-3.076, 12.431, 2.826], [0.0, 1.776, 2.826], [-1.538, 9.767, 2.826], [-4.614, 9.767, 2.826], [0.0, 7.103, 2.826], [-3.076, 7.103, 2.826], [1.538, 4.44, 2.826], [-1.538, 4.44, 2.826], [-3.074, 12.432, 4.719], [0.003, 1.776, 4.719], [-1.54, 9.764, 4.721], [-4.613, 9.763, 4.722], [-0.002, 7.105, 4.724], [-3.078, 7.1, 4.723], [1.537, 4.443, 4.719], [-1.537, 4.441, 4.721], [-1.541, 11.537, 5.353], [1.544, 0.885, 5.349], [-0.004, 8.878, 5.363], [-3.075, 8.875, 5.357], [1.54, 6.219, 5.354], [-1.541, 6.215, 5.358], [3.074, 3.557, 5.348], [0.0, 3.55, 5.352], [3.072, 3.562, 7.232], [-4.604, 11.532, 7.234], [-1.542, 11.53, 7.241], [-3.073, 8.87, 7.246], [0.002, 3.549, 7.238], [1.541, 6.226, 7.242], [-1.542, 6.216, 7.247], [-0.006, 8.877, 7.255], [4.609, 2.663, 7.82], [0.007, 5.329, 7.844], [-4.611, 7.993, 7.873], [1.544, 2.655, 7.856], [-1.541, 7.984, 7.893], [-3.083, 5.333, 7.892], [-3.075, 10.632, 7.897], [-1.54, 2.676, 7.888], [4.604, 2.665, 9.686], [0.017, 5.333, 9.719], [-4.613, 8.005, 9.766], [1.554, 2.65, 9.744], [-1.543, 7.968, 9.801], [1.521, 8.008, 9.799], [-3.074, 10.606, 9.817], [-1.534, 2.689, 9.8], [-1.548, 11.564, 10.338], [-4.63, 11.516, 10.354], [0.045, 3.57, 10.364], [3.085, 3.555, 10.348], [-1.519, 6.174, 10.39], [-0.036, 8.91, 10.406], [1.515, 6.241, 10.426], [-3.068, 8.812, 10.494], [-1.57, 11.816, 12.203], [-4.93, 11.357, 12.212], [0.199, 3.856, 12.223], [-1.268, 5.926, 12.255], [-0.158, 9.25, 12.266], [3.31, 3.42, 12.219], [1.238, 6.2, 12.34], [-3.016, 8.437, 12.485], [-1.936, 10.104, 13.502], [-3.419, 12.25, 13.467], [-1.592, 4.03, 13.528], [0.034, 2.119, 13.519], [-3.0, 6.241, 13.608], [-0.853, 7.665, 13.606], [-4.537, 9.672, 13.682], [1.914, 4.317, 13.648], [-2.875, 8.5, 15.14], [4.007, 2.972, 15.234], [1.192, 6.704, 15.27], [-0.256, 9.533, 15.388], [0.555, 3.366, 15.794], [-3.327, 10.932, 15.788], [-1.67, 6.529, 16.162], [2.778, 4.938, 16.126], [-0.638, 11.9, 16.242], [-3.753, 7.845, 17.564], [0.326, 0.849, 17.55], [-1.748, 4.312, 17.552], [-1.722, 9.215, 17.418], [2.627, 2.218, 17.524], [0.502, 5.511, 17.42], [-2.0, 6.517, 18.791], [-3.831, 10.266, 18.186], [0.351, 3.175, 18.318], [0.372, 7.934, 18.344], [-1.442, 11.602, 18.683], [2.706, 4.57, 18.718], [-2.396, 8.82, 19.855], [1.511, 1.442, 19.827], [-0.151, 5.162, 19.882], [0.132, 9.932, 19.916], [3.79, 2.789, 20.179], [2.07, 6.795, 19.938], [-4.631, 9.733, 21.111], [-0.533, 2.723, 21.089], [-2.592, 6.252, 21.259], [-2.331, 11.124, 21.194], [1.814, 3.988, 21.207], [-0.304, 7.569, 21.097]]}, "structure_relaxed_in_r2scan": {"lattice_angstrom": [[4.614, 2.664, 0.0], [-6.152, 10.655, 0.0], [3.77, -2.519, 36.903]], "species": ["Ni", "Ni", "Ni", "In", "In", "In", "In", "In", "In", "Ni", "Ni", "Ni", "Ni", "Ni", "Ni", "Ni", "Ni", "Ni", "Si", "Si", "Si", "Si", "Si", "Si", "Si", "Si", "C", "C", "C", "C", "C", "C", "C", "C", "Si", "Si", "Si", "Si", "Si", "Si", "Si", "Si", "C", "C", "C", "C", "C", "C", "C", "C", "Si", "Si", "Si", "Si", "Si", "Si", "Si", "Si", "C", "C", "C", "C", "C", "C", "C", "C", "Si", "Si", "Si", "Si", "Si", "Si", "Si", "Si", "C", "C", "C", "C", "C", "C", "C", "C", "Si", "Si", "Si", "Si", "Si", "Si", "Si", "Si", "C", "C", "C", "C", "C", "C", "C", "C", "Si", "Si", "Si", "Si", "Si", "Si", "Si", "Si", "C", "C", "C", "C", "C", "C", "C", "C", "Si", "Si", "Si", "Si", "Si", "Si", "Si", "Si", "C", "C", "C", "C", "C", "C", "C", "C", "Si", "Si", "Si", "Si", "Si", "Si", "Si", "Si", "C", "C", "C", "C", "C", "C", "C", "C", "Si", "Si", "Si", "Si", "Si", "Si", "Si", "Si", "C", "C", "C", "C", "C", "C", "C", "C", "Si", "Si", "Si", "Si", "Si", "Si", "Si", "Si", "Ni", "Ni", "Ni", "Ni", "Ni", "Ni", "Ni", "Ni", "Ni", "In", "In", "In", "In", "In", "In", "Ni", "Ni", "Ni", "Ni", "Ni", "Ni", "Ni", "Ni", "Ni", "Ni", "Ni", "In", "In", "In", "In", "In", "In", "Ni", "Ni", "Ni", "Ni", "Ni", "Ni", "Ni", "Ni", "Ni"], "cartesian_positions_angstrom": [[-0.183, 0.512, -14.628], [-4.298, 7.565, -14.643], [-1.729, 4.326, -14.697], [2.111, 1.862, -14.507], [-1.962, 8.87, -14.511], [0.586, 5.679, -14.358], [-5.1, 9.485, -13.259], [-3.054, 5.941, -13.205], [-1.001, 2.38, -13.191], [-2.799, 10.812, -12.833], [-0.78, 7.299, -12.594], [1.314, 3.672, -12.593], [-0.807, 4.866, -12.409], [-0.68, 9.697, -12.367], [3.449, 2.555, -12.367], [1.194, 1.167, -12.092], [-3.011, 8.438, -12.093], [1.558, 6.232, -11.896], [-3.027, 10.686, -10.564], [-1.458, 7.953, -10.453], [1.542, 2.757, -10.454], [-0.007, 10.624, -10.4], [4.582, 2.678, -10.399], [-0.041, 5.306, -10.371], [-3.052, 5.327, -10.332], [-1.53, 2.69, -10.329], [-3.05, 8.888, -9.854], [-4.596, 11.566, -9.855], [-1.52, 11.556, -9.782], [0.026, 8.863, -9.724], [3.072, 3.587, -9.724], [1.518, 6.208, -9.723], [-1.539, 6.219, -9.704], [-0.0, 3.553, -9.703], [-3.07, 8.88, -7.931], [-4.612, 11.551, -7.931], [-1.537, 11.546, -7.9], [0.002, 8.877, -7.85], [3.073, 3.558, -7.85], [-1.543, 6.219, -7.838], [-0.001, 3.549, -7.837], [1.53, 6.214, -7.837], [-4.606, 9.774, -7.29], [-1.544, 9.769, -7.265], [-3.079, 12.427, -7.266], [-3.08, 7.119, -7.244], [0.01, 1.768, -7.243], [-0.002, 7.103, -7.222], [1.535, 4.442, -7.222], [-1.544, 4.438, -7.224], [-3.078, 12.427, -5.364], [0.007, 1.769, -5.352], [-1.543, 9.769, -5.364], [-4.61, 9.77, -5.377], [-0.0, 7.105, -5.338], [-3.079, 7.114, -5.352], [1.538, 4.44, -5.337], [-1.54, 4.44, -5.338], [-1.535, 11.546, -4.733], [1.542, 0.884, -4.724], [-0.003, 8.884, -4.722], [-3.078, 8.886, -4.723], [1.537, 6.216, -4.71], [-1.542, 6.219, -4.716], [3.078, 3.548, -4.722], [-0.0, 3.548, -4.716], [-1.538, 11.543, -2.832], [1.538, 0.888, -2.832], [0.0, 8.879, -2.832], [-3.076, 8.879, -2.832], [1.538, 6.215, -2.832], [-1.538, 6.215, -2.832], [3.076, 3.552, -2.832], [0.0, 3.552, -2.832], [0.0, 10.655, -2.209], [-3.076, 10.655, -2.209], [-3.076, 5.327, -2.209], [-1.538, 7.991, -2.209], [-1.538, 2.664, -2.209], [0.0, 5.327, -2.209], [0.0, 0.0, -2.209], [1.538, 2.664, -2.209], [0.0, 10.655, -0.315], [-3.076, 10.655, -0.315], [-3.076, 5.327, -0.315], [-1.538, 7.991, -0.315], [-1.538, 2.664, -0.315], [0.0, 5.327, -0.315], [0.0, 0.0, -0.315], [1.538, 2.664, -0.315], [-1.538, 11.543, 0.315], [1.538, 0.888, 0.315], [0.0, 8.879, 0.315], [-3.076, 8.879, 0.315], [1.538, 6.215, 0.315], [-1.538, 6.215, 0.315], [3.076, 3.552, 0.315], [0.0, 3.552, 0.315], [-1.538, 11.543, 2.203], [1.538, 0.888, 2.203], [0.0, 8.879, 2.203], [-3.076, 8.879, 2.203], [1.538, 6.215, 2.203], [-1.538, 6.215, 2.203], [3.076, 3.552, 2.203], [0.0, 3.552, 2.203], [-3.076, 12.431, 2.826], [0.0, 1.776, 2.826], [-1.538, 9.767, 2.826], [-4.614, 9.767, 2.826], [0.0, 7.103, 2.826], [-3.076, 7.103, 2.826], [1.538, 4.44, 2.826], [-1.538, 4.44, 2.826], [-3.074, 12.43, 4.721], [0.003, 1.774, 4.722], [-1.538, 9.763, 4.722], [-4.612, 9.762, 4.725], [0.0, 7.104, 4.726], [-3.077, 7.101, 4.725], [1.538, 4.441, 4.721], [-1.536, 4.439, 4.722], [-1.541, 11.536, 5.353], [1.545, 0.884, 5.351], [-0.002, 8.878, 5.361], [-3.073, 8.876, 5.357], [1.542, 6.218, 5.353], [-1.54, 6.214, 5.356], [3.074, 3.556, 5.348], [0.001, 3.548, 5.351], [3.072, 3.559, 7.236], [-4.602, 11.532, 7.24], [-1.543, 11.531, 7.244], [-3.072, 8.871, 7.25], [0.004, 3.545, 7.241], [1.544, 6.223, 7.244], [-1.543, 6.215, 7.248], [-0.003, 8.876, 7.257], [4.61, 2.664, 7.818], [0.007, 5.327, 7.835], [-4.61, 7.994, 7.866], [1.545, 2.654, 7.859], [-1.539, 7.983, 7.889], [-3.082, 5.33, 7.886], [-3.074, 10.631, 7.898], [-1.538, 2.672, 7.887], [4.607, 2.664, 9.682], [0.014, 5.328, 9.706], [-4.614, 8.001, 9.759], [1.555, 2.65, 9.755], [-1.544, 7.966, 9.802], [1.528, 8.006, 9.798], [-3.071, 10.61, 9.828], [-1.532, 2.684, 9.806], [-1.542, 11.566, 10.34], [-4.632, 11.516, 10.363], [0.046, 3.571, 10.366], [3.089, 3.55, 10.361], [-1.515, 6.172, 10.384], [-0.032, 8.907, 10.4], [1.516, 6.235, 10.412], [-3.067, 8.809, 10.497], [-1.55, 11.833, 12.202], [-4.962, 11.364, 12.213], [0.186, 3.865, 12.224], [-1.257, 5.921, 12.249], [-0.154, 9.24, 12.253], [3.311, 3.383, 12.229], [1.216, 6.145, 12.308], [-3.024, 8.438, 12.483], [-1.935, 10.111, 13.484], [-3.427, 12.197, 13.483], [-1.65, 4.005, 13.488], [0.014, 2.137, 13.528], [-2.993, 6.265, 13.605], [-0.888, 7.682, 13.61], [-4.512, 9.68, 13.69], [1.922, 4.286, 13.657], [-2.891, 8.51, 15.156], [3.981, 2.982, 15.225], [1.172, 6.716, 15.242], [-0.264, 9.535, 15.375], [0.578, 3.347, 15.807], [-3.365, 10.923, 15.832], [-1.67, 6.534, 16.142], [2.771, 4.963, 16.11], [-0.7, 11.889, 16.221], [-3.768, 7.846, 17.54], [0.341, 0.867, 17.53], [-1.729, 4.337, 17.542], [-1.721, 9.186, 17.408], [2.64, 2.239, 17.521], [0.515, 5.528, 17.394], [-2.006, 6.561, 18.766], [-3.859, 10.227, 18.23], [0.376, 3.196, 18.343], [0.382, 7.944, 18.334], [-1.474, 11.595, 18.656], [2.723, 4.591, 18.695], [-2.371, 8.83, 19.855], [1.527, 1.449, 19.815], [-0.175, 5.192, 19.858], [0.127, 9.964, 19.894], [3.806, 2.805, 20.159], [2.052, 6.784, 19.916], [-4.636, 9.754, 21.091], [-0.505, 2.73, 21.078], [-2.582, 6.257, 21.232], [-2.31, 11.136, 21.185], [1.811, 4.02, 21.169], [-0.264, 7.595, 21.109]]}}], "notes_on_the_results": {"notes": ["at this strain the contact's ideal crystal is unstable, and distorts in the cell as it does in the bulk; the interface energy is rough, since a thin film needn't distort just as that bulk does, and each 0.03 eV an atom between them is worth about 0.2 J/m², or 25% of the interface energy", "the search could add or remove atoms at the chemical potentials given, as if from a reservoir, and the interface energy includes what that gained; had the two crystals been their only source, with pure elements left over, the same cells would give 1.20 J/m², or less if those elements reacted in turn"]}, "run_times": ["structure search with the learned potential PET-MAD, 2 runs (193 to 211 atoms): 881 to 1,130 s each on 16 vCPUs (AMD EPYC).", "r²SCAN relaxation in our DFT code (211 atoms): 216 s on 16 vCPUs (AMD EPYC).", "r²SCAN single point in our DFT code (211 atoms): 1,291 s on 16 vCPUs (AMD EPYC).", "relaxation of the strained bulk contact with the learned potential PET-MAD (6 atoms): 16 s on 4 vCPUs (AMD EPYC).", "relaxations of a shaken bulk supercell with the learned potential PET-MAD (72 atoms): 122 s on 16 vCPUs (AMD EPYC).", "r²SCAN relaxation of a bulk supercell of the contact in our DFT code (72 atoms): 63 s on 16 vCPUs (AMD EPYC).", "r²SCAN single point of a bulk supercell of the contact in our DFT code, 2 runs (72 atoms): 135 to 230 s each on 16 vCPUs (Intel Xeon).", "r²SCAN single points of the bulk references in our DFT code (6 atoms): 6 s on 16 vCPUs (Intel Xeon)."]}